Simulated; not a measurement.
{"material": "amorphous Si₈₉Al₁₁ oxide", "family": "silicate glasses and oxynitrides", "design": {"base": "Si", "second": "Al", "second_percent": 11, "third": null, "third_percent": 0, "fourth": null, "fourth_percent": 0, "nitrogen": 0}, "nominal_atomic_percent": {"Al": 3.74, "O": 66.04, "Si": 30.22}, "method": "The learned potential PET-MAD-S 1.6 cooled 6 melts of about 101 atoms (starting temperature 3900 to 4500 K) at 85 to 99 K/ps, with its pressure corrected to DFT's, to 45% of their starting temperature, and then to 300 K in a few ps. r²SCAN+rVV10 then relaxed each glass's atoms and volume at 0 K. Springs kept the hot anions from pairing. So fast a quench leaves more disorder than a real glass has, and the composition may really crystallise or unmix. VASP then calculated the cells in r²SCAN+rVV10 at one k-point, without spin. A cell counts as relaxed if no force is over 0.15 eV/Å. A learned potential proposes how the ions follow a strain or a field, and directions in which it slides are pinned. That can leave one cell's modulus a fifth too high. The moduli are Voigt's averages, an upper bound. Neighbours are counted within 1.32 times the cation's usual distance to its three nearest anions, and their means are over the cations. The mean bond length averages each kind of bond's median. The formation energy is from the elements' crystals and molecules, whose runs had their own cutoff and k-meshes, with no correction. The electrons' responses are plain r²SCAN's. The spectrum is of independent electrons on a finer mesh, with the empty bands raised by HSE06's shift. Tauc's line is fitted where α is 30,000 to 200,000 per cm, and no gap is given where it ends well below the cells' lowest transitions. The index is at 633 nm, from ε∞ in a finite field, with that spectrum's dispersion.", "check_against_measurements": {"summary": "Against measurements on dense films and bulk glasses of oxides and oxynitrides, this method's mean error, and its root-mean-square error in a change, were: density 1% low and 5% (45 cases); Young's modulus 18% low and 21% (29 cases); index 1% high and 3% (34 cases); dielectric constant κ 3% low and 37% (76 cases); Tauc gap 13% low and 23% (31 cases, and 1 with no value). Over amorphous materials of all sorts, they were 1% high and 2% for 50 bond lengths, and 1% high and 13% for 53 coordination numbers. No formation energy or thermal conductivity was compared.", "properties": {"density": {"bar": "met", "least_change_taken_as_resolved": "12%"}, "Young's modulus": {"bar": "missed, with an error in a change of 21% (23% among films), against a bar of 11% and 64% for predicting no change", "least_change_taken_as_resolved": "26%"}, "refractive index": {"bar": "missed, with an error in a change of 4.1% among films, against a bar of 3.5% and 19% for predicting no change", "least_change_taken_as_resolved": "7%"}, "dielectric constant κ": {"bar": "missed, with an error in a change of 37% (45% among films), against a bar of 15% and 90% for predicting no change", "least_change_taken_as_resolved": "45%"}, "Tauc gap": {"bar": "missed, with an error in a change of 23%, against a bar of 9% and 39% for predicting no change", "least_change_taken_as_resolved": "26%"}, "mean bond length": {"bar": "missed, with an error in a change of 2.7% among films, against a bar of 2% and 22% for predicting no change", "least_change_taken_as_resolved": "4%"}, "mean coordination number": {"bar": "missed, with an error in a change of 13% (15% among films), against a bar of 10% and 69% for predicting no change", "least_change_taken_as_resolved": "17%"}}}, "density_g_per_cm3": {"mean": 2.277, "standard_error": 0.02, "cells": 6}, "youngs_modulus_gpa": {"mean": 71.179, "standard_error": 2.276, "cells": 6}, "refractive_index": {"mean": 1.477, "standard_error": 0.007, "cells": 4}, "static_dielectric_constant": {"mean": 4.014, "standard_error": 0.039, "cells": 4}, "tauc_gap_ev": {"mean": 7.444, "standard_error": 0.05, "cells": 4}, "mean_coordination": {"mean": 4.005, "standard_error": 0.009, "cells": 6}, "mean_bond_length_angstrom": {"mean": 1.634, "standard_error": 0.002, "cells": 6}, "formation_energy_ev_per_atom": {"mean": -2.984, "standard_error": 0.005, "cells": 6}, "reuss_lower_bound_on_youngs_modulus_gpa": 65.773, "neighbours": {"Al": {"O": {"number": 4.045, "median_distance_angstrom": 1.746}}, "O": {"Al": {"number": 0.223, "median_distance_angstrom": 1.746}, "Si": {"number": 1.835, "median_distance_angstrom": 1.62}}, "Si": {"O": {"number": 4.0, "median_distance_angstrom": 1.62}}}, "spectrum": {"note": "Near and below the gap it includes the defect states that so fast a quench leaves.", "photon_energy_ev": [6.4, 6.9, 7.4, 7.9, 8.4, 8.9, 9.4, 9.9, 10.4], "epsilon_2": [0.002, 0.012, 0.027, 0.06, 0.14, 0.277, 0.472, 0.711, 1.015]}, "notes_on_the_results": {"remarks": ["HSE06's highest filled and lowest empty levels at Γ, which may be a defect's, lie 6.38, 6.94, 5.89, 6.40 eV apart in the cells. It puts the six levels on each side of the gap 1.14 eV further apart, on average, than r²SCAN does.", "Tauc's line is fitted to the cells' mean r²SCAN spectrum of independent electrons, raised by that much, where α is 30,000 to 200,000 cm⁻¹. α first reaches 10,000 cm⁻¹ at 7.70 eV and 100,000 cm⁻¹ at 9.20 eV.", "The cells' own indices are 1.464, 1.495, 1.474, 1.476, and those cells' mean density is 2.279 g/cm³."]}, "run_times": ["melt and quench on the learned potential PET-MAD-S 1.6 (with VASP's single points, to correct its pressure), 6 runs (98 to 103 atoms): 4,663 to 6,775 s each on 4 vCPUs (AMD EPYC).", "r²SCAN+rVV10 relaxation in VASP, 6 runs (98 to 103 atoms): 237 to 446 s each on 16 vCPUs (AMD EPYC, Intel Xeon).", "r²SCAN response to a field in VASP, 4 runs (100 to 103 atoms): 1,268 to 1,413 s each on 16 vCPUs (AMD EPYC).", "r²SCAN+rVV10 force constants in VASP, 4 runs (100 to 103 atoms): 339 to 632 s each on 16 vCPUs (AMD EPYC, Intel Xeon).", "r²SCAN+rVV10 elastic constants in VASP, 6 runs (98 to 103 atoms): 578 to 935 s each on 16 vCPUs (AMD EPYC, Intel Xeon).", "HSE06 levels in VASP, 4 runs (100 to 103 atoms): 115 to 223 s each on 16 vCPUs (AMD EPYC).", "r²SCAN optical spectrum in VASP, 4 runs (100 to 103 atoms): 411 to 864 s each on 16 vCPUs (AMD EPYC, Intel Xeon).", "r²SCAN response to a field in VASP (again, by damped steps, as the Born charges had missed their sum rule), 3 runs (100 to 103 atoms): 1,485 to 2,668 s each on 16 vCPUs (AMD EPYC)."]}